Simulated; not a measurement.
{"material": "amorphous SiO₂/largely crystalline HfO₂ with an oxide layer of 50% Be and 50% La, at 3.6×10¹⁴ cations/cm²", "family": "thinner and thicker dipole layers between amorphous silica and largely crystalline hafnia", "design": {"dopant": "La", "codopant": "Be", "share": 50, "cations": 4}, "added_cations_1e14_per_cm2": {"Be": 1.81, "La": 1.81}, "method": "Learned potentials made this structure. NEP89 quenched the two films, and PET-MAD relaxed them, and then, with every mass set to 25 u, melted the middle of the stack at 5000 K, held it at 3200 K for 4.5 ps, cooled it to 1400 K in 9 ps and then to 100 K, and relaxed it. r²SCAN at 500 eV (PAW, Γ point, dipole correction) then relaxed it for up to 12 steps, towards 0.12 eV/Å. Atoms tagged 0 stayed where the potentials put them, and those tagged 2 moved as one body. The undoped stacks' and crystalline oxides' values were calculated beforehand in the DFT code, with the same PAW files. A threshold shift is the vacuum step of a blank, which is the same stack with a layer of HfO₂, less this stack's. The blank's layer has as many cations as this one. What HSE06 adds to the blank is taken from a blank with eight. No cell was tested for whether bonds still join the silica to the hafnia.", "check_against_measurements": "At this dose the method failed its check. With La, Al and Y, mean shifts from the blank were 0.165 V off, where predicting no shift gives 0.166, though the three came out in the measured order. From the stack with no layer, which wasn't the check's zero, they were 0.05 V off. The measured values were interpolated or scaled from other doses, and the other elements and quantities are unchecked at this one. No measured shift was compared for Be. Measured with La alone, in other stacks: −55 mV for each 10¹⁴/cm² (Suarez-Segovia et al., IEEE Electron Device Letters), and −0.35 V from a cap of unknown dose (Sato et al., VLSI Symposium 2008).", "limits": "There is no silicon channel, gate metal or fixed charge, and the layer was put at the interface by hand. The potentials have no explicit long-range electrostatics. PET-MAD's energies favour large dipoles more than r²SCAN's do, so it probably exaggerates differences between layers. The slab's free faces can set its gap. The melt's height is fixed by an assumed volume for each oxide, which the added thickness mostly repeats.", "note": "This is one small glass. Its step scatters from glass to glass by 0.6 to 1.2 V, depending on the layer, so only the mean of many is a prediction. A state's shares are as the DFT code divides it among the atoms, and another division would give other shares.", "zero_of_the_shifts": "The blank only adds HfO₂ to HfO₂, which should shift nothing, yet its vacuum step lies 0.21 ± 0.05 V from that of the stack with no layer, for an unknown cause. So the zero of these shifts is unsure by about that much, and those from the blank were mostly more negative than the measured ones.", "threshold_shift_of_all_cells_V": {"mean": -0.301, "standard_error": 0.077, "cells": 127, "mean_from_the_stack_with_no_layer": -0.089}, "r2SCAN": {"vacuum_step_hafnia_less_silica_eV": -0.755, "slab_gap_eV": 4.371, "highest_filled_state_shares": {"O": 0.95, "Si": 0.0, "Hf": 0.05, "La": 0.0, "Be": 0.0}, "lowest_empty_state_shares": {"O": 0.4, "Si": 0.03, "Hf": 0.23, "La": 0.34, "Be": 0.0}, "threshold_shift_V": -0.647, "largest_force_left_eV_per_angstrom": 0.1, "dopants": {"Be": {"effective_coordination_number": 3.9, "oxygen_bond_angstrom": 1.651, "share_of_its_oxygens_on_Si": 0.29, "share_of_its_oxygens_on_Hf": 0.86}, "La": {"effective_coordination_number": 3.92, "oxygen_bond_angstrom": 2.381, "share_of_its_oxygens_on_Si": 0.33, "share_of_its_oxygens_on_Hf": 0.89}}, "Si_O_Si_bridges": 43, "oxygens_on_one_Si": 10, "O_O_bonds": 0}, "structure_from_the_learned_potentials": {"cell_angstrom": [10.5, 10.5, 27.0], "elements": "O O O Si O Si Si Si Si O O O Si O O Si O O Si O Si O O Si O Si O Si O Si O O O O O Si O O Si O Si O O O O O O Si O O O O O O O Si O Si Si Si Si O Si O O O O O Si O O O O Hf O Hf Hf O O O O O O O O O Hf Hf O O O Hf O Hf O O O O Hf O Hf O O O Hf O Hf Hf O O O O Hf Hf Hf O Hf Hf O Hf O O O Hf Hf Hf O O O Hf O Hf O O O O O O O O Hf O O O O La O O Be Be La O O", "tags": "101001111001011111000011000010001111110101010010000100011110101101010100221221221222211121211122222122112111212212211112111122121221112121111222111111111", "positions_angstrom": [[7.762, 7.707, 12.375], [8.64, 5.703, 7.296], [1.982, 9.711, 8.986], [5.654, 4.928, 6.486], [6.681, 10.021, 8.596], [5.404, 0.458, 8.526], [2.47, 4.603, 11.759], [4.6, 6.751, 11.091], [1.297, 4.655, 8.929], [6.353, 4.644, 7.933], [8.553, 8.902, 7.178], [2.087, 2.924, 11.903], [1.719, 0.686, 8.277], [10.414, 1.448, 11.207], [8.605, 9.742, 14.591], [9.011, 0.634, 10.898], [4.333, 9.752, 8.266], [8.927, 10.2, 12.221], [2.967, 1.622, 5.708], [2.766, 3.223, 5.397], [8.082, 9.222, 8.675], [2.188, 3.916, 7.766], [7.905, 7.901, 9.571], [1.543, 1.556, 11.118], [8.873, 7.211, 5.149], [7.969, 4.474, 8.143], [9.904, 9.843, 5.137], [2.728, 4.519, 6.351], [10.466, 4.005, 9.595], [0.227, 0.651, 5.678], [0.451, 7.987, 6.518], [4.494, 1.259, 5.214], [9.614, 3.979, 12.173], [9.088, 10.232, 9.535], [8.03, 4.239, 9.734], [3.244, 8.663, 8.777], [1.778, 1.705, 9.532], [2.942, 8.924, 13.969], [8.563, 2.838, 5.755], [2.277, 0.294, 11.859], [8.208, 5.837, 5.725], [5.172, 1.328, 9.876], [2.876, 1.287, 7.302], [5.672, 8.673, 14.411], [8.455, 3.114, 7.369], [5.592, 3.574, 5.621], [3.929, 5.383, 11.754], [9.53, 8.482, 5.964], [0.432, 0.506, 7.294], [6.58, 5.996, 5.678], [1.726, 0.815, 5.016], [4.635, 7.842, 12.268], [4.114, 5.325, 6.612], [0.811, 6.047, 8.305], [7.326, 1.817, 5.34], [7.653, 7.033, 10.908], [6.069, 10.301, 11.705], [2.383, 10.429, 13.474], [4.344, 7.967, 13.838], [1.43, 6.865, 7.053], [6.096, 1.346, 11.222], [1.761, 5.754, 5.902], [9.328, 4.486, 10.678], [2.18, 4.957, 10.218], [8.563, 4.352, 5.069], [4.015, 6.574, 14.528], [5.712, 1.647, 7.453], [3.824, 7.632, 9.931], [5.797, 2.002, 5.882], [7.704, 1.622, 10.876], [2.737, 7.598, 7.683], [9.898, 2.016, 5.374], [8.232, 3.13, 20.171], [9.706, 10.129, 21.555], [1.506, 5.077, 12.965], [9.707, 3.129, 21.555], [1.868, 8.379, 20.452], [4.788, 4.728, 17.308], [0.501, 4.877, 21.923], [2.981, 6.629, 20.168], [4.166, 9.712, 16.852], [5.702, 6.631, 19.974], [8.56, 1.38, 21.984], [3.309, 4.879, 21.982], [8.23, 6.632, 20.172], [6.587, 2.717, 15.82], [3.353, 5.397, 16.027], [0.288, 10.122, 17.898], [0.501, 8.38, 21.926], [7.025, 10.223, 16.473], [5.701, 10.129, 19.974], [5.026, 2.176, 14.221], [1.651, 8.472, 18.279], [8.068, 8.466, 16.337], [0.455, 3.128, 19.967], [5.75, 1.379, 21.931], [2.984, 3.129, 20.167], [8.561, 8.381, 21.984], [4.455, 3.128, 21.558], [4.414, 1.843, 17.509], [7.119, 1.38, 20.459], [3.308, 1.38, 21.981], [1.607, 1.309, 18.289], [2.01, 4.343, 17.324], [7.12, 4.88, 20.458], [9.758, 0.762, 16.536], [2.688, 8.486, 16.58], [5.645, 10.343, 17.895], [0.452, 10.128, 19.968], [1.704, 6.72, 15.956], [0.453, 6.63, 19.969], [8.562, 4.882, 21.983], [7.035, 9.485, 13.19], [7.117, 8.381, 20.461], [1.871, 4.878, 20.452], [9.476, 8.549, 17.731], [5.989, 3.162, 17.761], [2.523, 2.468, 16.932], [6.555, 0.831, 14.112], [4.452, 10.129, 21.558], [3.48, 0.938, 14.111], [3.739, 3.511, 15.19], [9.516, 7.286, 15.427], [5.869, 6.491, 17.822], [1.869, 1.38, 20.452], [9.706, 6.63, 21.555], [6.627, 8.452, 18.286], [5.75, 4.879, 21.928], [5.445, 2.405, 12.289], [4.453, 6.628, 21.558], [5.705, 3.128, 19.974], [0.219, 3.225, 13.834], [10.078, 4.624, 14.932], [9.345, 1.739, 14.04], [3.308, 8.379, 21.98], [1.437, 10.056, 16.24], [0.501, 1.38, 21.923], [0.786, 0.064, 13.903], [6.949, 1.443, 18.36], [4.018, 7.036, 17.208], [7.99, 1.224, 15.52], [2.98, 10.13, 20.168], [8.23, 10.13, 20.171], [5.749, 8.379, 21.933], [6.156, 6.395, 10.714], [9.998, 6.446, 13.492], [9.042, 6.099, 10.995], [7.049, 6.796, 16.303], [0.606, 0.696, 15.476], [9.662, 0.121, 13.574], [10.462, 6.221, 17.245], [1.238, 2.195, 15.362], [7.076, 4.846, 18.362]]}, "structure_after_r2SCAN": {"cell_angstrom": [10.5, 10.5, 27.0], "elements": "O O O Si O Si Si Si Si O O O Si O O Si O O Si O Si O O Si O Si O Si O Si O O O O O Si O O Si O Si O O O O O O Si O O O O O O O Si O Si Si Si Si O Si O O O O O Si O O O O Hf O Hf Hf O O O O O O O O O Hf Hf O O O Hf O Hf O O O O Hf O Hf O O O Hf O Hf Hf O O O O Hf Hf Hf O Hf Hf O Hf O O O Hf Hf Hf O O O Hf O Hf O O O O O O O O Hf O O O O La O O Be Be La O O", "tags": "101001111001011111000011000010001111110101010010000100011110101101010100221221221222211121211122222122112111212212211112111122121221112121111222111111111", "positions_angstrom": [[7.79, 7.789, 12.364], [8.64, 5.703, 7.296], [1.986, 9.713, 8.986], [5.654, 4.928, 6.486], [6.681, 10.021, 8.596], [5.408, 0.463, 8.527], [2.488, 4.639, 11.744], [4.612, 6.781, 11.076], [1.3, 4.657, 8.927], [6.353, 4.644, 7.933], [8.553, 8.902, 7.178], [2.091, 2.967, 11.882], [1.719, 0.686, 8.277], [10.44, 1.484, 11.141], [8.688, 9.857, 14.58], [9.034, 0.674, 10.863], [4.333, 9.764, 8.25], [8.974, 10.281, 12.211], [2.967, 1.622, 5.708], [2.766, 3.223, 5.397], [8.082, 9.222, 8.675], [2.188, 3.916, 7.766], [7.909, 7.896, 9.556], [1.564, 1.596, 11.091], [8.873, 7.211, 5.149], [7.969, 4.474, 8.143], [9.904, 9.843, 5.137], [2.728, 4.519, 6.351], [10.464, 4.02, 9.586], [0.227, 0.651, 5.678], [0.451, 7.987, 6.518], [4.494, 1.259, 5.214], [9.638, 3.997, 12.15], [9.093, 10.229, 9.528], [8.032, 4.263, 9.733], [3.253, 8.669, 8.764], [1.808, 1.727, 9.508], [2.979, 9.036, 13.947], [8.563, 2.838, 5.755], [2.325, 0.351, 11.826], [8.208, 5.837, 5.725], [5.177, 1.345, 9.866], [2.876, 1.287, 7.302], [5.686, 8.798, 14.335], [8.455, 3.114, 7.369], [5.592, 3.574, 5.621], [3.946, 5.413, 11.74], [9.53, 8.482, 5.964], [0.432, 0.506, 7.294], [6.58, 5.996, 5.678], [1.726, 0.815, 5.016], [4.597, 7.923, 12.199], [4.114, 5.325, 6.612], [0.811, 6.047, 8.305], [7.326, 1.817, 5.34], [7.663, 7.074, 10.919], [6.126, 10.371, 11.704], [2.438, 10.543, 13.449], [4.372, 8.076, 13.772], [1.43, 6.865, 7.053], [6.132, 1.405, 11.188], [1.761, 5.754, 5.902], [9.33, 4.511, 10.672], [2.184, 4.984, 10.208], [8.563, 4.352, 5.069], [4.066, 6.681, 14.464], [5.712, 1.647, 7.453], [3.845, 7.623, 9.887], [5.797, 2.002, 5.882], [7.734, 1.671, 10.814], [2.737, 7.598, 7.683], [9.898, 2.016, 5.374], [8.354, 3.308, 20.106], [9.828, 10.307, 21.49], [1.529, 5.115, 12.952], [9.83, 3.307, 21.49], [1.991, 8.557, 20.387], [4.901, 4.887, 17.25], [0.624, 5.055, 21.858], [3.104, 6.807, 20.102], [4.276, 9.852, 16.799], [5.825, 6.809, 19.909], [8.683, 1.559, 21.919], [3.432, 5.057, 21.917], [8.352, 6.81, 20.106], [6.682, 2.879, 15.752], [3.439, 5.535, 15.998], [0.408, 10.282, 17.849], [0.623, 8.558, 21.861], [7.088, 10.362, 16.412], [5.824, 10.308, 19.909], [5.108, 2.28, 14.182], [1.779, 8.649, 18.224], [8.17, 8.621, 16.34], [0.577, 3.307, 19.902], [5.872, 1.557, 21.866], [3.106, 3.308, 20.102], [8.683, 8.56, 21.919], [4.578, 3.306, 21.492], [4.533, 1.984, 17.46], [7.241, 1.559, 20.394], [3.431, 1.558, 21.916], [1.719, 1.468, 18.229], [2.106, 4.482, 17.293], [7.243, 5.058, 20.392], [9.846, 0.901, 16.501], [2.794, 8.638, 16.518], [5.736, 10.526, 17.838], [0.575, 10.306, 19.903], [1.799, 6.864, 15.929], [0.575, 6.808, 19.904], [8.684, 5.06, 21.918], [7.105, 9.597, 13.197], [7.239, 8.559, 20.396], [1.993, 5.056, 20.387], [9.6, 8.695, 17.715], [6.105, 3.334, 17.696], [2.632, 2.613, 16.872], [6.636, 0.954, 14.084], [4.575, 10.307, 21.493], [3.547, 1.053, 14.063], [3.82, 3.63, 15.164], [9.587, 7.406, 15.42], [5.964, 6.657, 17.761], [1.992, 1.558, 20.386], [9.828, 6.808, 21.49], [6.759, 8.617, 18.233], [5.872, 5.057, 21.863], [5.497, 2.485, 12.243], [4.576, 6.806, 21.493], [5.827, 3.307, 19.908], [0.283, 3.322, 13.806], [10.112, 4.708, 14.902], [9.402, 1.838, 14.0], [3.43, 8.557, 21.915], [1.538, 10.212, 16.182], [0.623, 1.558, 21.858], [0.845, 0.203, 13.871], [7.083, 1.62, 18.279], [4.106, 7.179, 17.153], [8.068, 1.37, 15.506], [3.103, 10.308, 20.103], [8.352, 10.308, 20.106], [5.871, 8.557, 21.868], [6.174, 6.421, 10.748], [10.004, 6.535, 13.499], [9.033, 6.119, 11.003], [7.101, 6.984, 16.224], [0.693, 0.835, 15.441], [9.711, 0.238, 13.562], [10.589, 6.372, 17.265], [1.313, 2.326, 15.325], [7.189, 5.02, 18.295]]}, "run_times": ["melt and quench of 2 cells with the learned potential PET-MAD, 64 runs (153 atoms): 1,815 to 4,744 s each on 4 vCPUs (AMD EPYC, Intel Xeon).", "r²SCAN relaxation, 127 runs (153 atoms): 96 to 649 s each on 16 vCPUs (AMD EPYC, Intel Xeon).", "HSE06 single point, 4 runs (153 atoms): 370 to 755 s each on 16 vCPUs (AMD EPYC, Intel Xeon)."]}